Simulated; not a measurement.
{"title": "BH* → B* + H*, bridging neighbouring atoms of two dimers in one row (Ge and Ge) on Si(001)-2×1, with its top layer of Ge", "sort": "decomposition of an adsorbed fragment", "process": "epitaxy on Si from the vapour, or its doping, pretreatment or contamination", "equation": "BH* → B* + H*", "surface": "Si(001)-2×1, with its top layer of Ge: rows of dimers, eight to a cell. It is clean but for the reacting site. The site is neighbouring atoms of two dimers in one row (Ge and Ge), which the group bridges. In the equation, * marks a group on the surface.", "series": [{"series": "decomposition of an adsorbed fragment, as the reaction changes (crystal: Si; face: (001)-2×1; cover of the other sites: none; top layers: with its top layer of Ge; bridging neighbouring atoms of two dimers in one row (Ge and Ge))", "what_changes": "the reaction", "here": "BH* → B* + H*"}, {"series": "decomposition of an adsorbed fragment, as the site changes (reaction: BH* → B* + H*; crystal: Si; face: (001)-2×1; cover of the other sites: none; top layers: with its top layer of Ge)", "what_changes": "the site", "here": "bridging neighbouring atoms of two dimers in one row (Ge and Ge)"}, {"series": "decomposition of an adsorbed fragment, as the top layers change (reaction: BH* → B* + H*; crystal: Si; face: (001)-2×1; cover of the other sites: none; site: neighbouring atoms of two dimers in one row, bridged)", "what_changes": "the top layers", "here": "with its top layer of Ge, bridging neighbouring atoms of two dimers in one row (Ge and Ge)"}], "method": {"slab": "The slab has 7 atomic layers, and was built at the bulk's r²SCAN+rVV10 lattice constants. Its lowest two layers are held, as is the underside's ending of H. The top's reconstruction and cover were chosen, and weren't tested against others. For this record DFT relaxed all but the 64 held atoms of the slab's 146 (BGe₁₆Si₉₆H₃₃), in a periodic cell of 15.37 by 15.37 Å at 90° (2.36 nm²) that is 22.5 Å high.", "dft": "Plane-wave PAW DFT in our DFT code, with a cutoff of 510 eV (around which the plane waves fade out), the single k-point (0.25, 0.25), Gaussian smearing of 0.02 eV and a dipole correction. Structures were converged on r²SCAN+rVV10's own forces, to 0.03 eV/Å unless a doubt says otherwise, by our optimiser, in which a learned potential only chooses the next point. Each energy is then a single point with a search for lower electronic states, magnetic ones included. The values in HSE06-D3(BJ), rev-vdW-DF2 and RPBE are such single points on r²SCAN+rVV10's structures, and not those methods' own minima or saddles. RPBE has no dispersion term, so can put a state that dispersion binds, as it does a large adsorbed molecule, far too high.", "search": "Paths were searched with the potential PET-MAD (PET-MAD-S 1.6, learned from r²SCAN without spin), with D3(BJ) added. From 4 choices of reacting atoms it relaxed 98 poses with the bonds half made, tried to climb from 4 of them to saddles, and drove the bonds from 10 other starts, and found 11 paths, repeats included. The choices were of these sorts: the group's H moves to a surface Ge atom that is bonded to its site; the group's H moves to a surface Ge atom that is three or more bonds from its site. 4 of the lowest paths were then tried in DFT. The record gives one that runs downhill from the gas if there is one, and otherwise the lowest, preferring those without side reactions. Each saddle has a negative curvature in DFT, and was followed down on both sides. A lower path, or another reaction altogether, may exist.", "zero_point_terms": "They are harmonic, from the vibrations of 9 atoms at and around the reacting bonds, with all the others held. Each is for r²SCAN+rVV10's own states, and needn't suit a method whose value is between others.", "warnings": "The optimiser's points go through the program's interface for dynamics, which can warn of a trajectory's energy whenever the search jumps to an unrelated structure. A real change of electronic state at a given structure shows against its single point, and is then listed as a doubt."}, "known_errors": ["This sort of step missed our check against measurements. Against a barrier that we estimated from the measured lifetime of SiH₃ on Si(001) and an assumed prefactor, with zero-point terms added and the lowest of our mechanisms, r²SCAN+rVV10 was 0.34 eV too low (36% of its size). On the same structures the error was 0.34 eV (37%) in HSE06-D3(BJ), 0.53 eV (56%) in rev-vdW-DF2, 0.40 eV (43%) in RPBE.", "In 94 random steps of this kind, a second search with two to four times the tries found a path more than 0.1 eV lower, or one with no barrier, in 6, where barriers averaged 1.0 eV. Six slower ones hadn't ended, and neither search can find a mechanism that wasn't among its routes.", "On our structures, mostly of non-metals, VASP's single points repeated 133 of r²SCAN+rVV10's barriers to 0.008 eV on average (1% of their mean size), and 159 reaction energies to 0.012 eV (1%). A finer k-mesh moved such values by under 0.01 eV on average (under 1%), and by 0.17 eV at most.", "Energies are electronic ones, extrapolated to no smearing, with no zero-point, thermal or entropy terms and no spin–orbit coupling. They hold for this slab and coverage, and the slab's size wasn't varied for this case."], "doubts": ["Some of these results are doubtful; see the notes after them."], "reacting_bonds": {"site_and_mechanism": "the group's H moves to a surface Ge atom that is three or more bonds from its site", "bonds_to_form": ["H146–Ge14"], "bonds_to_break": ["B145–H146"]}, "outcome": "One saddle was found on the path.", "values": [{"quantity": "barrier", "definition": "The energy of the saddle less that of the surface before the step.", "eV": {"r²SCAN+rVV10": 2.58, "HSE06-D3(BJ)": 2.82, "rev-vdW-DF2": 2.4, "RPBE": 2.44}, "agreement": "The slab's 3 methods with dispersion span 0.42 eV, or 16% of r²SCAN+rVV10's value.", "zero_point_term_to_add_eV": {"r²SCAN+rVV10": -0.13}}, {"quantity": "reverse barrier", "definition": "The energy of the saddle less that of the path's end.", "eV": {"r²SCAN+rVV10": 1.39, "HSE06-D3(BJ)": 1.41, "rev-vdW-DF2": 0.94, "RPBE": 0.97}, "agreement": "The slab's 3 methods with dispersion span 0.47 eV, or 34% of r²SCAN+rVV10's value.", "zero_point_term_to_add_eV": {"r²SCAN+rVV10": -0.09}}, {"quantity": "reaction energy", "definition": "The energy of the path's end less that of the surface before the step. It's negative where the step releases energy. The product is the minimum in which this path ends, relaxed again from a start with unpaired spins, and may not be the lowest.", "eV": {"r²SCAN+rVV10": 1.2, "HSE06-D3(BJ)": 1.41, "rev-vdW-DF2": 1.46, "RPBE": 1.47}, "agreement": "The slab's 3 methods with dispersion agree on the sign, and span 0.26 eV, or 22% of r²SCAN+rVV10's value. RPBE, without dispersion, has the same sign as r²SCAN+rVV10.", "zero_point_term_to_add_eV": {"r²SCAN+rVV10": -0.04}}, {"quantity": "reaction energy to the lowest product found", "definition": "The same equation's energy, to the lowest product of a separate search over sites and conformers, which a learned potential proposed and DFT relaxed. No path to that product was calculated. This case's series take this value. Its route or site, before it relaxed: the group's H moves to a surface Ge atom that is bonded to its site. In it Ge12 is bonded to H146, Si28, Si24 and Ge11; B145 is bonded to Ge15, Ge11 and Si27; H146 is bonded to Ge12. Its total moment in r²SCAN+rVV10 is 0.0 μB, unlike that of the path's end.", "eV": {"r²SCAN+rVV10": 0.75, "HSE06-D3(BJ)": 0.89, "rev-vdW-DF2": 0.83, "RPBE": 0.85}, "agreement": "The slab's 3 methods with dispersion agree on the sign, and span 0.14 eV, or 19% of r²SCAN+rVV10's value. RPBE, without dispersion, has the same sign as r²SCAN+rVV10."}], "rate_constants": {"about": "log₁₀ of rates in s⁻¹ over one saddle at one site, by harmonic transition-state theory. Each takes its method's energies, and r²SCAN+rVV10's quantum vibrations of the atoms that the zero-point terms cover, with those under 50 cm⁻¹ raised to that. The spread is that of the methods with dispersion. It isn't the whole error, since tunnelling, other paths, anharmonic motion and the other atoms' entropy are left out. None is given where a barrier is too low for the theory, or from a molecule that the method binds by under 3kT. They haven't been checked against measurements, and aren't rates of growth or etching.", "tables": [{"of": "From the surface before the step over the saddle.", "rates": [{"celsius": 400, "log10_per_second": {"r²SCAN+rVV10": -5.1, "HSE06-D3(BJ)": -6.9, "rev-vdW-DF2": -3.7, "RPBE": -4.1}, "spread_in_decades": 3.2}, {"celsius": 600, "log10_per_second": {"r²SCAN+rVV10": -0.8, "HSE06-D3(BJ)": -2.2, "rev-vdW-DF2": 0.3, "RPBE": 0.0}, "spread_in_decades": 2.5}, {"celsius": 800, "log10_per_second": {"r²SCAN+rVV10": 1.9, "HSE06-D3(BJ)": 0.8, "rev-vdW-DF2": 2.8, "RPBE": 2.5}, "spread_in_decades": 2.0}, {"celsius": 1000, "log10_per_second": {"r²SCAN+rVV10": 3.8, "HSE06-D3(BJ)": 2.8, "rev-vdW-DF2": 4.5, "RPBE": 4.3}, "spread_in_decades": 1.7}]}, {"of": "Backwards from the path's end over the saddle.", "rates": [{"celsius": 400, "log10_per_second": {"r²SCAN+rVV10": 3.4, "HSE06-D3(BJ)": 3.2, "rev-vdW-DF2": 6.7, "RPBE": 6.4}, "spread_in_decades": 3.5}, {"celsius": 600, "log10_per_second": {"r²SCAN+rVV10": 5.6, "HSE06-D3(BJ)": 5.5, "rev-vdW-DF2": 8.2, "RPBE": 8.0}, "spread_in_decades": 2.7}, {"celsius": 800, "log10_per_second": {"r²SCAN+rVV10": 7.1, "HSE06-D3(BJ)": 7.0, "rev-vdW-DF2": 9.2, "RPBE": 9.0}, "spread_in_decades": 2.2}, {"celsius": 1000, "log10_per_second": {"r²SCAN+rVV10": 8.1, "HSE06-D3(BJ)": 8.0, "rev-vdW-DF2": 9.9, "RPBE": 9.7}, "spread_in_decades": 1.9}]}]}, "notes": ["The search met a form of the surface 0.13 eV below the one that it began from, and energies count from the lower. A state that doesn't share that form may be too high by about as much.", "HSE06-D3(BJ)'s values are less sure, since the program warned of the path's end (changed order).", "rev-vdW-DF2's values are less sure, since the program warned of the path's end (changed order).", "RPBE's values are less sure, since the program warned of the path's end (changed order)."], "states": {"about": "All of these are r²SCAN+rVV10's, unless a key names another method. An atom's number is its place in the cell, and a bonded neighbour is any atom within about 1.3 times the sum of the covalent radii, which at a saddle can be a mere contact. Energies count from the surface before the step, with any arriving gas far away. An imaginary wavenumber is from DFT's curvature along a direction that the optimiser's model gave, so its size is a lower limit. Stiff vibrations are the harmonic ones above 1300 cm⁻¹, of the atoms around the reacting bonds alone. Bader's charges are left out where their basins were doubtful, and on a slab with covalent bonds between like atoms, where their signs can mislead. Löwdin's are on another scale, and are too positive by the electrons that their orbitals miss, as their mean shows. Atoms' moments are Hirshfeld's. A slab's gap and edges are those of the whole thin slab at its k-points, surface states and underside included, so they aren't the material's own. Those points omit Γ, so they can overstate even the slab's gap, and serve only to compare states. The dipole is the whole cell's, and is positive where its positive end is on top.", "in_order": [{"state": "the surface before the step", "is": "a minimum", "energy_eV": 0.0, "lengths_Å": {"H146–Ge14": 3.52, "B145–H146": 1.2}, "stiff_vibrations_per_cm": [2583], "bonded_neighbours_Å": {"Ge14": "Si30 2.45, Si26 2.46, Ge13 2.52", "B145": "H146 1.20, Ge15 2.02, Ge11 2.11, Si27 2.04", "H146": "B145 1.20"}, "loewdin_charges_e": {"Ge14": -0.13, "B145": -0.52, "H146": 0.09, "mean of all atoms": 0.04}, "gap_eV": {"r²SCAN+rVV10": 0.74, "HSE06-D3(BJ)": 1.1}, "band_edges_from_the_vacuum_eV": {"r²SCAN+rVV10": {"highest_filled": -5.25, "lowest_empty": -4.51}, "HSE06-D3(BJ)": {"highest_filled": -5.36, "lowest_empty": -4.26}}, "dipole_e_Å": -0.11}, {"state": "the path's start", "is": "a minimum", "energy_eV": 0.0, "lengths_Å": {"H146–Ge14": 3.52, "B145–H146": 1.2}, "stiff_vibrations_per_cm": [2583], "bonded_neighbours_Å": {"Ge14": "Si30 2.45, Si26 2.46, Ge13 2.52", "B145": "H146 1.20, Ge15 2.02, Ge11 2.11, Si27 2.04", "H146": "B145 1.20"}, "loewdin_charges_e": {"Ge14": -0.13, "B145": -0.52, "H146": 0.09, "mean of all atoms": 0.04}, "gap_eV": {"r²SCAN+rVV10": 0.74, "HSE06-D3(BJ)": 1.1}, "dipole_e_Å": -0.11}, {"state": "the saddle", "is": "a saddle", "energy_eV": 2.58, "lengths_Å": {"H146–Ge14": 1.67, "B145–H146": 2.34}, "angles_deg": {"B145–H146–Ge14": 143}, "imaginary_wavenumber_per_cm": 620, "bonded_neighbours_Å": {"Ge14": "H146 1.67, Si26 2.37, Si30 2.40, Ge13 2.70", "B145": "Ge15 2.02, Ge11 2.19, Si27 2.02", "H146": "Ge14 1.67"}, "loewdin_charges_e": {"Ge14": -0.01, "B145": -0.48, "H146": 0.02, "mean of all atoms": 0.04}, "gap_eV": {"r²SCAN+rVV10": 0.37, "HSE06-D3(BJ)": 0.61}, "dipole_e_Å": -0.08}, {"state": "the path's end", "is": "a minimum", "energy_eV": 1.2, "lengths_Å": {"H146–Ge14": 1.53, "B145–H146": 4.65}, "stiff_vibrations_per_cm": [2074], "bonded_neighbours_Å": {"Ge14": "H146 1.53, Si30 2.39, Si26 2.39, Ge13 2.50", "B145": "Ge15 1.96, Ge11 1.99, Si27 2.05", "H146": "Ge14 1.53"}, "loewdin_charges_e": {"Ge14": 0.07, "B145": -0.33, "H146": -0.01, "mean of all atoms": 0.04}, "moments_muB": {"cell": 2.0, "Ge13": 0.54, "Ge12": 0.51}, "gap_eV": {"r²SCAN+rVV10": 0.6, "HSE06-D3(BJ)": 0.98}, "dipole_e_Å": -0.13}]}, "structures": {"about": "Positions in Å of the reacting groups and the atoms that hold them, with the vacuum along +z. The slab is periodic in its plane, so two bonded atoms may be printed a cell apart. The minima and saddles are r²SCAN+rVV10's.", "the path's start": "Ge11 8.36 7.81 15.30; Ge13 0.94 11.55 14.60; Ge14 3.33 11.51 15.41; Ge15 8.58 11.41 15.11; Si26 3.78 9.73 13.78; Si27 7.75 9.53 13.50; Si30 3.78 13.30 13.80; B145 7.52 9.73 15.52; H146 6.35 9.73 15.77", "the saddle": "Ge11 8.10 7.96 15.40; Ge13 1.00 11.52 14.73; Ge14 3.66 11.36 15.13; Ge15 8.46 11.48 15.12; Si26 3.81 9.57 13.59; Si27 7.67 9.59 13.54; Si30 3.88 13.32 13.76; B145 7.19 9.96 15.47; H146 5.07 10.86 15.88", "the path's end": "Ge11 8.44 7.78 15.15; Ge13 0.59 11.53 14.97; Ge14 3.08 11.54 15.04; Ge15 8.43 11.47 15.09; Si26 3.77 9.65 13.75; Si27 7.83 9.61 13.47; Si30 3.75 13.42 13.75; B145 7.84 9.64 15.53; H146 3.69 11.53 16.45"}, "notes_on_the_results": {"doubts": ["A further relaxation, which began with an unpaired electron on each lone dangling bond, lowered the path's end by 0.20 eV in r²SCAN+rVV10, and the values use that form. The way to it wasn't calculated, and any other state with two such bonds may be too high by about as much.", "As relaxed, the surface differs from the surface as it was built and described: it has gained 1 Si–B bond.", "The total spin changes between the saddle and the path's end. The crossing between the spin states wasn't calculated, and may lie higher or slow the step.", "The program warned of the electronic state or energy of the path's end (changed order)."]}, "run_times": ["relaxations with the learned potential PET-MAD and D3(BJ) (146 atoms): 42 s on 8 vCPUs (AMD EPYC).", "r²SCAN+rVV10 relaxation in our DFT code, with the learned potential PET-MAD choosing the steps, 9 runs (146 to 149 atoms): 74 to 2,024 s each on 16 vCPUs (AMD EPYC, Intel Xeon).", "r²SCAN+rVV10 single point in our DFT code, with a search for lower electronic states, 10 runs (146 atoms): 168 to 761 s each on 16 vCPUs (AMD EPYC, Intel Xeon).", "search for the step's paths with the learned potential PET-MAD and D3(BJ) (146 atoms): 1,315 s on 16 vCPUs (AMD EPYC).", "r²SCAN+rVV10 search for saddles and their ends in our DFT code, with the learned potential PET-MAD choosing the steps (146 atoms): 1,816 s on 16 vCPUs (AMD EPYC).", "rev-vdW-DF2 single point in our DFT code, with a search for lower electronic states, 3 runs (146 atoms): 86 to 246 s each on 16 vCPUs (AMD EPYC).", "RPBE single point in our DFT code, with a search for lower electronic states, 3 runs (146 atoms): 87 to 179 s each on 16 vCPUs (AMD EPYC, Intel Xeon).", "HSE06-D3(BJ) single point in our DFT code, with a search for lower electronic states (146 atoms): 25 s on one H200.", "rev-vdW-DF2 single points on 3 structures in our DFT code, with a search for lower electronic states, 2 runs (146 atoms): 320 to 856 s each on 16 vCPUs (AMD EPYC, AMD EPYC 9755).", "RPBE single points on 3 structures in our DFT code, with a search for lower electronic states, 2 runs (146 atoms): 223 to 323 s each on 16 vCPUs (AMD EPYC).", "HSE06-D3(BJ) single points on 3 structures in our DFT code, with a search for lower electronic states (146 atoms): 61 s on one H200.", "r²SCAN+rVV10 force constants by finite differences in our DFT code, 6 runs (146 atoms): 791 to 2,317 s each on 16 vCPUs (AMD EPYC).", "search for the lowest product with the learned potential PET-MAD and D3(BJ) (146 atoms): 367 s on 16 vCPUs (AMD EPYC).", "HSE06-D3(BJ) single point in our DFT code, with a search for lower electronic states, 2 runs (146 atoms): 781 to 1,386 s each on 16 vCPUs (AMD EPYC, Intel Xeon).", "HSE06-D3(BJ) single points on 3 structures in our DFT code, with a search for lower electronic states (146 atoms): 3,187 s on 16 vCPUs (Intel Xeon)."]}